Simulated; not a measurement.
{"formula": "Tl2HgTcCl8", "space_group": "P-1", "property": "Bader charges", "method": {"name": "r²SCAN+rVV10, with Bader's analysis of the density", "program": "our DFT code", "known_error": "In our tests on over 100 crystals, our DFT code's and VASP's mean charges of an element differed by 0.01 e in the median, and by about 0.3 e at most, in perchlorates, where our DFT code's match a calculation with all the electrons."}, "notes": ["Sites are numbered by element in the order of the structure's list, and are given only where an element's atoms differ by 0.05 e or more.", "A Bader charge is not an oxidation state: in a salt it's usually smaller, and in an alloy it also counts how the atoms share the space.", "Our own script averages the atoms' charges, and gives any maximum of the density on a bond between two like atoms of a non-metal or metalloid to those atoms.", "The values leave out spin–orbit coupling.", "The remaining notes are on the crystal's structure and ground state.", "Without a U, the gap in r²SCAN+rVV10 of a compound with moments on an open d shell can be several times too narrow.", "r²SCAN+rVV10 can choose the wrong magnetic order, or give one to a crystal that really has none."], "values": {"mean_charges_e": {"Tl": 0.78, "Hg": 0.88, "Tc": 1.71, "Cl": -0.52}, "charges_of_unlike_sites_e": {"Cl1": -0.54, "Cl2": -0.44, "Cl3": -0.54, "Cl4": -0.55}, "mean_basin_volumes_Å3": {"Tl": 29.4, "Hg": 25.8, "Tc": 12.3, "Cl": 28.9}}, "structure": {"cell": {"a": 6.601, "b": 6.829, "c": 8.917, "alpha": 74.45, "beta": 71.37, "gamma": 64.48}, "sites": [["Tl", "2i", 0.3796, 0.3938, 0.3146], ["Hg", "1a", 0, 0, 0], ["Tc", "1b", 0, 0, 0.5], ["Cl", "2i", 0.1458, 0.6284, 0.6153], ["Cl", "2i", 0.1859, 0.6282, 1.0004], ["Cl", "2i", 0.2098, 0.0826, 0.6284], ["Cl", "2i", 0.3106, 0.932, 0.2701]], "relaxed_in": "r²SCAN+rVV10", "starting_structure": "a calculated one from the Alexandria database"}, "ground_state": {"method": "r²SCAN+rVV10", "program": "our DFT code", "energy_above_hull_meV_per_atom": 41, "magnetic_order": "antiferromagnetic"}, "notes_on_the_results": {"notes": ["The basins leave out 3% of the cell, where the density is under 0.001 electrons per bohr³."]}, "run_times": {"this_property": ["Our DFT code, r²SCAN+rVV10 single point with Bader charges (24 atoms, 72 k-points, spin-polarised): 2.4 min on 16 vCPUs (Intel Xeon)."]}}